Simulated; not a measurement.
{"series": "N as an interstitial at the grain boundaries of CuAl2 (θ phase)", "what_changes": "the boundary", "about": "These values are gathered from the members' own records, and the series may have further members that aren't given here. A pair of members is compared in the methods that have both. The methods disagree on it if two put it in opposite orders, each by more than any stated margin, and it's otherwise too close to tell if one is within that margin. Signs are counted likewise. A percentage is null where the mean size is within the margin. Agreement between methods doesn't show that they're right.", "quantities": [{"quantity": "segregation energy, in eV: the guest's lowest form at the boundary less its lowest in the bulk, so negative where it's bound", "methods_and_checks": ["r²SCAN relaxations, from a learned potential's search, with the other methods as single points on those structures, scaled to their own lattices. They're at 0 K, with one guest in a small periodic cell. A guest is kept to its named sort of site, in the bulk too, though it may prefer another. In our tests on 6 cases in conducting compounds, twice the area moved the lowest segregation energy by 0.03 eV on average (3% of the mean size, and at most 0.05 eV), and the change in the work of separation by 0.02 eV on average (2% of the mean size, and at most 0.03 eV). Harder searches on other potentials found a form over 0.05 eV lower, in the bulk or at the boundary, in 1 of 20 random cases, and on the faces in 1 of 20. The wider cells were of NiAl, RuAl and TiN, the searches were in those, ZrN and TaN, and neither had a silicide or an antisite. An added guest in a conducting compound has many forms. Too few measurements could be compared to pass or fail our segregation energies in conducting compounds. Against the only one, a loosely measured free energy in NiAl, r²SCAN bound the guest too strongly, by 438% of the measured size."], "members": [{"member": "(101)[010] symmetric tilt boundary", "r²SCAN": -0.52, "PBEsol": -0.53, "RPBE": -0.47}, {"member": "(112)[1-10] symmetric tilt boundary", "note": "In a form that counts at the boundary, the pushed Cu atom lies 4.6 Å from the guest. So they're nearly two separate defects, which may gain more by parting further than was allowed.", "r²SCAN": -0.07, "PBEsol": -0.13, "RPBE": -0.13}, {"member": "Σ5 (310)[001] symmetric tilt boundary", "r²SCAN": -0.18, "PBEsol": -0.16, "RPBE": -0.17}, {"member": "(211) twin boundary", "r²SCAN": -0.22, "PBEsol": -0.24, "RPBE": -0.24}, {"member": "metastable form of the Σ5 (310)[001] symmetric tilt boundary", "note": "Some forms at the boundary were set aside, since their host stayed below the clean cell's energy without the guest. So that cell isn't its own lowest form.", "r²SCAN": -0.52, "PBEsol": -0.41, "RPBE": -0.41}], "agreement": {"margin": 0.05, "all methods": {"on_each_member's_sign": {"agree": 5, "disagree": 0}, "on_each_pair's_order": {"agree": 7, "disagree": 0, "too_close_to_tell": 3}}, "PBEsol against r²SCAN": {"on_each_member's_sign": {"agree": 5, "disagree": 0}, "on_each_pair's_order": {"agree": 7, "disagree": 0, "too_close_to_tell": 3}, "mean_difference": 0.008, "mean_absolute_difference_as_percent_of_the_mean_size": 14.6, "mean_absolute_difference_in_changes_between_members_as_percent_of_their_mean_size": 30.6}, "RPBE against r²SCAN": {"on_each_member's_sign": {"agree": 5, "disagree": 0}, "on_each_pair's_order": {"agree": 7, "disagree": 0, "too_close_to_tell": 3}, "mean_difference": 0.018, "mean_absolute_difference_as_percent_of_the_mean_size": 16.6, "mean_absolute_difference_in_changes_between_members_as_percent_of_their_mean_size": 33.1}}}, {"quantity": "change in the ideal work of separation, in eV for each guest, when the boundary is parted into two free faces, with the guest in its lowest form on or just under either face", "methods_and_checks": ["r²SCAN relaxations, from a learned potential's search, with the other methods as single points on those structures, scaled to their own lattices. They're at 0 K, with one guest in a small periodic cell. A guest is kept to its named sort of site, in the bulk too, though it may prefer another. In our tests on 6 cases in conducting compounds, twice the area moved the lowest segregation energy by 0.03 eV on average (3% of the mean size, and at most 0.05 eV), and the change in the work of separation by 0.02 eV on average (2% of the mean size, and at most 0.03 eV). Harder searches on other potentials found a form over 0.05 eV lower, in the bulk or at the boundary, in 1 of 20 random cases, and on the faces in 1 of 20. The wider cells were of NiAl, RuAl and TiN, the searches were in those, ZrN and TaN, and neither had a silicide or an antisite. An added guest in a conducting compound has many forms. Too few measurements could be compared to pass or fail our changes to cohesion in conducting compounds. r²SCAN had the right sign for 0 of 2 guests that mechanical tests find to strengthen NiAl's boundaries, or for 2 of 2 with the guest left where the cut finds it. No other compound was checked."], "members": [{"member": "(101)[010] symmetric tilt boundary", "r²SCAN": 0.65, "PBEsol": 0.51, "RPBE": 0.46}, {"member": "(112)[1-10] symmetric tilt boundary", "note": "In a form that counts at the boundary, the pushed Cu atom lies 4.6 Å from the guest. So they're nearly two separate defects, which may gain more by parting further than was allowed. In a form that counts on the faces, the pushed Al atom lies 4.5 Å from the guest. So they're nearly two separate defects, which may gain more by parting further than was allowed. Relaxed again without the guest, the host of the form that the cut leaves ends in another form, 0.58 eV below the clean parted cell in r²SCAN. The guest's energies there count from that host. If it takes that form only once the guest has gone, they're too high by as much. A form that counts on the faces moves three or more of the host's atoms by over 0.6 Å in this narrow cell, so its energy may depend on the coverage. So its faces are metastable, and the value of a guest that disturbs them is unsure by up to about 0.7 eV.", "r²SCAN": 0.02, "PBEsol": -0.02, "RPBE": 0.01}, {"member": "Σ5 (310)[001] symmetric tilt boundary", "r²SCAN": -0.35, "PBEsol": -0.34, "RPBE": -0.27}, {"member": "(211) twin boundary", "r²SCAN": 0.31, "PBEsol": 0.28, "RPBE": 0.21}, {"member": "metastable form of the Σ5 (310)[001] symmetric tilt boundary", "note": "Some forms at the boundary were set aside, since their host stayed below the clean cell's energy without the guest. So that cell isn't its own lowest form.", "r²SCAN": 0.01, "PBEsol": -0.07, "RPBE": 0.0}], "agreement": {"margin": 0.05, "all methods": {"on_each_member's_sign": {"agree": 3, "disagree": 0, "too_close_to_tell": 2}, "on_each_pair's_order": {"agree": 9, "disagree": 0, "too_close_to_tell": 1}}, "PBEsol against r²SCAN": {"on_each_member's_sign": {"agree": 3, "disagree": 0, "too_close_to_tell": 2}, "on_each_pair's_order": {"agree": 9, "disagree": 0, "too_close_to_tell": 1}, "mean_difference": -0.056, "mean_absolute_difference_as_percent_of_the_mean_size": 22.4, "mean_absolute_difference_in_changes_between_members_as_percent_of_their_mean_size": 15.2}, "RPBE against r²SCAN": {"on_each_member's_sign": {"agree": 3, "disagree": 0, "too_close_to_tell": 2}, "on_each_pair's_order": {"agree": 9, "disagree": 0, "too_close_to_tell": 1}, "mean_difference": -0.046, "mean_absolute_difference_as_percent_of_the_mean_size": 29.1, "mean_absolute_difference_in_changes_between_members_as_percent_of_their_mean_size": 27.4}}}]}